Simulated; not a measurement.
{"formula": "BaCu2Zn3", "space_group": "Cmcm", "property": "orbital make-up of the electronic states", "method": {"name": "r²SCAN, with Löwdin's projections of the states", "program": "our DFT code", "known_error": "In our tests on 61 crystals, our DFT code and VASP agreed within 0.05 eV on a centre and 1 point on a share nine times in ten, but another choice of orbitals often changes a share by 10 to 60% of itself, and typically moves a centre by 0.1 eV, or by 0.3 for an early metal's d and 0.7 for a metal's p."}, "notes": ["Our DFT code projects the states on free atoms' orbitals, made orthogonal by Löwdin's method, and our own script averages over energy, so counts and shares are approximate.", "A shell's centre is the mean energy of the middle 80% of its filled states, over all its element's atoms, and its marks are the means around their 10% and 90% points. Its count includes its share of the bonds, so a formally empty shell has one too.", "In our tests against measurement (in arXiv:1505.05245 and arXiv:2007.11150), r²SCAN put the d states of Zn and Cd 1.6 to 3.2 eV too high.", "Energies are from the Fermi level, and states are counted down to −12 eV, or −17 for Ba 5p and Zn 3d. A shell may have gaps between its marks, so its centre is a mean and needn't be a level. Weight in a distant band can pull a mark far out, and the centre too.", "Densities of states are of both spins, and are converged to about 5%, except beside narrow peaks and in dips. Those at the Fermi level are averaged over about 0.1 eV, so beside a steep edge they take in its tail.", "The empty d shell of Ba is projected on for the shares, and not for the counts.", "The d shell of Ba is wide enough to take in part of the neighbours' states, so its weight at the Fermi level can be too high.", "These states are calculated without spin–orbit coupling, which would split Ba 5p."], "caution": "Some of these results are doubtful; see the notes after them.", "structure": {"cell": {"a": 10.556, "b": 8.101, "c": 5.191}, "sites": [["Ba", "4c", 0, 0.1586, 0.25], ["Cu", "8e", 0.2995, 0, 0], ["Zn", "4c", 0, 0.5738, 0.25], ["Zn", "8g", 0.1994, 0.7696, 0.25]], "relaxed_in": "r²SCAN", "starting_structure": "a calculated one from the Alexandria database"}, "values": {"filled_shells": {"Ba 5p": {"electrons_per_atom": 6.0, "centre_eV": -13.85, "lower_mark_eV": -14.3, "upper_mark_eV": -13.4}, "Cu 3d": {"electrons_per_atom": 9.8, "centre_eV": -3.09, "lower_mark_eV": -4.0, "upper_mark_eV": -2.4}, "Zn 3d": {"electrons_per_atom": 10.0, "centre_eV": -7.39, "lower_mark_eV": -7.7, "upper_mark_eV": -7.0}}, "states_at_the_fermi_level_per_eV_per_atom": 0.48, "mean_states_per_eV_per_atom_in_ranges_from_the_fermi_level": {"−1.5 to 0 eV": 0.42, "−0.3 to 0 eV": 0.54, "0 to 0.3 eV": 0.45, "0 to 1.5 eV": 0.38}, "shares_at_the_fermi_level_percent": {"Ba 5d": 36, "Cu 3d": 6, "Zn 3d": 1, "the rest": 57}, "states_at_the_fermi_level_per_eV_per_atom_of_its_element": {"Ba 5d": 1.02, "Cu 3d": 0.088, "Zn 3d": 0.009}}, "ground_state": {"method": "r²SCAN", "program": "our DFT code", "energy_above_hull_meV_per_atom": 0, "magnetic_order": "none"}, "notes_on_the_results": {"notes": ["Within 1.5 eV of the Fermi level the density of states, per eV and atom and averaged over about 0.1 eV, is highest (0.56) at −0.20 eV. It stays above half of that from −1.58 to +0.78 eV, which reaches beyond those 1.5 eV. Within 1.5 eV of the Fermi level it is lowest (0.26) at the upper end of that range.", "The rest of the states lies in shells that aren't named, such as most elements' outer s, or in no orbital, as between the atoms. At the Fermi level it is so large that the named shells are a poor description. Most metals' empty p shells aren't projected on, so their neighbours' counts and shares take in part of that weight."]}, "run_times": {"this_property": ["Our DFT code, r²SCAN single point with density of states, 2 runs (12 atoms, 252 k-points, 1,300-point k-mesh for the density of states): 29 to 30 s each on 16 vCPUs (AMD EPYC).", "Of these, the runs added for the analysis of the shells (methods run: r²SCAN) used 7.7 vCPU-minutes.", "Of these, the runs added for the analysis of the Fermi level (methods run: r²SCAN) used 8.0 vCPU-minutes.", "A calculation may also rest on runs that weren't added for it."]}}